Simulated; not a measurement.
{"formula": "NdAsO4", "space_group": "I4_1/a", "property": "Seebeck coefficient against doping and temperature", "of": {"carriers": "electrons"}, "method": {"name": "Boltzmann equation at a constant relaxation time, on HSE06's bands without spin–orbit coupling, as our own script fitted them to its levels and r²SCAN's", "program": "Our DFT code and BoltzTraP2 26.3.1", "known_error": "In our only tests with gaps over 1 eV in r²SCAN, on three oxides and TiCoSb, whose gaps reach 2.2 eV, it fell short of all 14 measured coefficients, typically by a third. Those tests were with spin–orbit coupling."}, "notes": ["BoltzTraP2 interpolated the bands from 254 k-points that symmetry leaves distinct, and misses further points near the edges by about 1 meV.", "Each mass is that of one parabolic band with as many electrons and the same conductivity or Seebeck coefficient.", "The values without an axis are for grains of all orientations side by side.", "While one sign of carrier conducts, the coefficient depends on how the relaxation time changes with energy, and not on its length. The second set of values has scattering in proportion to the density of states, which in doped crystals missed measurements by more, nearly always falling short, and sometimes had the wrong sign.", "Doping only moves the Fermi level in the static crystal's bands, which is crude at 10²¹ per cm³. Phonon drag and polarons are left out, and whether the crystal can be so doped or so heated isn't calculated.", "The remaining notes are on the crystal's structure and ground state.", "Nd is calculated as trivalent, with its 4f electrons held in the core, so their moment and levels are left out. Its PAW file is pslibrary's, regenerated with an added f projector that was set by agreement with VASP.", "The gap in r²SCAN is usually too narrow, but the 4f levels that are left out, above all Pr's and Tb's, can really lie inside a wide gap, and make the real one narrower still."], "caution": "Some of these results are doubtful; see the notes after them.", "values": {"net_doping_per_cm3": [1e+18, 1e+19, 1e+20, 1e+21], "seebeck_coefficient_microvolt_per_K": {"300 K": [-480, -301, -194, -89], "600 K": [-689, -492, -308, -145], "900 K": [-757, -559, -363, -178]}, "seebeck_coefficient_with_scattering_by_density_of_states_microvolt_per_K": {"300 K": [-349, -162, -11, -43], "600 K": [-506, -310, -130, -61], "900 K": [-604, -407, -218, -96]}, "seebeck_coefficient_by_axis_microvolt_per_K": {"a": {"300 K": [-494, -316, -207, -91], "600 K": [-700, -503, -316, -148], "900 K": [-762, -564, -368, -181]}, "c": {"300 K": [-444, -262, -150, -76], "600 K": [-646, -450, -271, -130], "900 K": [-730, -532, -339, -166]}}, "conductivity_over_relaxation_time_1e18_per_ohm_m_s": {"300 K": [0.05, 0.48, 3.8, 28], "600 K": [0.032, 0.32, 3.1, 26], "900 K": [0.027, 0.27, 2.7, 24]}, "conductivity_over_relaxation_time_by_axis_1e18_per_ohm_m_s": {"a": {"300 K": [0.053, 0.51, 4.4, 35], "600 K": [0.039, 0.39, 3.7, 33], "900 K": [0.034, 0.34, 3.3, 31]}, "c": {"300 K": [0.043, 0.4, 2.6, 13], "600 K": [0.02, 0.19, 1.7, 12], "900 K": [0.014, 0.14, 1.3, 11]}}, "fermi_level_above_the_conduction_band_bottom_eV": {"300 K": [-0.06, 0.0, 0.08, 0.19], "600 K": [-0.23, -0.11, 0.01, 0.16], "900 K": [-0.44, -0.26, -0.08, 0.13]}, "conductivity_mass_in_electron_masses": {"300 K": [0.57, 0.59, 0.74, 1.0], "600 K": [0.87, 0.88, 0.92, 1.1], "900 K": [1.0, 1.0, 1.1, 1.2]}, "seebeck_mass_in_electron_masses": {"300 K": [0.9, 1.0, 2.0, 3.1], "600 K": [2.3, 2.3, 2.5, 2.9], "900 K": [2.6, 2.6, 2.6, 2.6]}, "highest_power_factor_over_relaxation_time_1e10_W_per_m_K2_s": {"300 K": 24, "600 K": 55, "900 K": 77}, "doping_at_that_power_factor_per_cm3": {"300 K": 6e+20, "600 K": 9e+20, "900 K": 1e+21}, "seebeck_coefficient_at_that_power_factor_microvolt_per_K": {"300 K": -116, "600 K": -150, "900 K": -178}, "gap_of_these_bands_eV": 6.2}, "structure": {"origin_choice": 2, "cell": {"a": 5.121, "c": 11.634}, "sites": [["Nd", "4a", 0, 0.25, 0.125], ["As", "4b", 0, 0.25, 0.625], ["O", "16f", 0.1351, 0.004, 0.7024]], "relaxed_in": "r²SCAN", "starting_structure": "a calculated one from the Materials Project"}, "ground_state": {"method": "r²SCAN", "program": "our DFT code", "energy_above_hull_meV_per_atom": 0, "magnetic_order_without_4f_moments": "none"}, "repeats": [{"of": "Boltzmann transport at a constant relaxation time", "report": ["The f projector that our DFT code uses for Nd was set by agreement with VASP, so the two codes aren't wholly independent here. The interpolation, the sums and what is assumed of the scattering are the same for both codes.", "The bands then have a gap of 6.21 eV.", "At the same dopings, the Seebeck coefficients in μV/K are −642, −445, −256 and −95 at 300 K; −734, −536, −339 and −152 at 600 K; −775, −577, −379 and −184 at 900 K.", "The doped conductivities over the relaxation time, in 10¹⁸/(Ω m s), are 0.03, 0.3, 2.9 and 26 at 300 K; 0.027, 0.27, 2.6 and 25 at 600 K; 0.024, 0.24, 2.4 and 23 at 900 K."], "run_times": {"this_calculation": ["Our DFT code, HSE06 single point with band energies, 10 runs (12 atoms, 16 k-points): from 28 s (bands at 5 k-points) to 43 s (bands at 6 k-points) on 16 vCPUs (AMD EPYC), summing to 5.8 min.", "BoltzTraP2, band interpolation and Boltzmann transport (12 atoms, 12 bands, 254 irreducible k-points): 9 s on 4 vCPUs (AMD EPYC).", "BoltzTraP2, band interpolation and search for valleys (12 atoms, 12 bands, 254 irreducible k-points): 4 s on 4 vCPUs (AMD EPYC)."]}}], "notes_on_the_results": {"notes": ["The bands are r²SCAN's, corrected by a fit to HSE06's own levels at 56 k-points. Near the edges the fit misses a point that is left out of it by about 2 meV, on average.", "The bands have a gap of 6.20 eV, against a gap of 5.01 eV in r²SCAN. The 4f electrons of Nd are held in the core. That leaves out their moments, which would scatter the carriers, and their levels, which may lie in the gap and trap them.", "Within 0.3 eV of their bottom, the conduction bands have minima at Γ (one valley) and at a point near k = (0.13, 0.51, 0) (4 valleys, 0.10 eV higher). Here k is in the reciprocal axes of the conventional cell. Valleys with a barrier of under 15 meV between them count as one.", "These bands leave out spin–orbit coupling, which our DFT code can't give with the PAW files that we made to hold 4f in the core. It would change the coefficient wherever it splits or moves a band's edge. In VASP's r²SCAN, the bands have a gap of 4.91 eV with it, and a gap of 4.92 eV without.", "The highest power factor is sought among the dopings of 10¹⁷ to 10²¹ per cm³ that give the coefficient the carriers' own sign, and leave the Fermi level within 0.5 eV of the gap. At 900 K it is still rising at one of those limits."]}, "run_times": {"this_property": ["Our DFT code, r²SCAN single point with band energies, 3 runs (12 atoms, 75 k-points): from 7 s (bands at 8 k-points) to 10 s (bands at 50 k-points) on 4 vCPUs (AMD EPYC), summing to 25 s.", "Our DFT code, r²SCAN single point with band energies (12 atoms, 75 k-points, bands at 220 k-points): 9 s on 16 vCPUs (AMD EPYC).", "Our DFT code, HSE06 single point with band energies, 2 runs (12 atoms, 32 k-points, light settings): 89 s (bands at 20 k-points) and 2.3 min (bands at 28 k-points) on 16 vCPUs (AMD EPYC).", "BoltzTraP2, band interpolation and Boltzmann transport (12 atoms, 11 bands, 254 irreducible k-points): 9 s on 4 vCPUs (AMD EPYC).", "BoltzTraP2, band interpolation and search for valleys (12 atoms, 11 bands, 254 irreducible k-points): 4 s on 4 vCPUs (AMD EPYC)."]}}